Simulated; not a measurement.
{"formula": "KTlTaBr6", "space_group": "P-31c", "property": "relaxed structure and formation energy", "method": {"name": "r²SCAN+rVV10", "program": "our DFT code"}, "notes": ["A learned potential took the relaxation's first steps, and DFT finished it. No distortion of lower symmetry was looked for, except any that an order of spins or orbitals brings, so the crystal may be unstable against one.", "The values with spin–orbit coupling rest on a further run, with no atom moved and the spins started along c. All the others leave it out. In our tests on six compounds, our DFT code and VASP differed by 0.01 eV per atom on average in the coupling's effect on the formation energy.", "The hull is built from a list of measured and predicted phases of these elements, in the same method. Most of those were relaxed by a learned potential and then loosely by DFT, which in a few left the potential's cell as it was.", "In our tests the cohesive energies of 22 transition metals missed by 0.4 eV per atom on average, and a compound carries its elements' errors in proportion.", "Without spin–orbit coupling, which lowers free atoms of Tl, Pb, Bi and Po, the cohesive energy is too high.", "Our list of phases has no other structure of this formula, so none was compared.", "Without a U, the gap in r²SCAN+rVV10 of a compound with moments on an open d shell can be several times too narrow.", "The magnetic orders were compared without spin–orbit coupling, which is strong on Ta, and can change which is lowest.", "r²SCAN+rVV10 can choose the wrong magnetic order, or give one to a crystal that really has none."], "structure": {"cell": {"a": 7.798, "c": 12.014}, "sites": [["K", "2b", 0, 0, 0], ["Tl", "2c", "1/3", "2/3", 0.25], ["Ta", "2d", "2/3", "1/3", 0.25], ["Br", "12i", 0.0661, 0.3972, 0.6258]], "relaxed_in": "r²SCAN+rVV10", "before_relaxation": {"source": "a calculated one from the Alexandria database", "space_group": "P-31c", "cell": {"a": 7.914, "c": 12.818}, "sites": [["K", "2b", 0, 0, 0], ["Tl", "2c", "1/3", "2/3", 0.25], ["Ta", "2d", "2/3", "1/3", 0.25], ["Br", "12i", 0.0668, 0.3999, 0.6333]]}}, "values": {"formation_energy_eV_per_atom": -1.17, "energy_above_hull_meV_per_atom": 77, "cohesive_energy_eV_per_atom": 3.45, "band_gap_eV": 0.34, "gap_is_direct": false, "least_direct_gap_eV": 0.45, "density_g_per_cm3": 4.74, "volume_Å3_per_atom": 35.15, "magnetic_order": "ferromagnetic", "kind_of_order_is_decided_in_this_method": true, "net_moment_μB_per_formula_unit": 1.0, "formation_energy_with_spin_orbit_eV_per_atom": -1.149, "band_gap_with_spin_orbit_eV": 0.32, "dimensions_of_bonding": 3, "is_polar": false, "nearest_neighbours_Å": {"Ta–Br": 2.57, "K–Br": 3.25, "Tl–Br": 3.26}, "neighbours": {"K": "6 Br at 3.25 Å [KBr₆ octahedron, angles 80 to 100°]", "Tl": "6 Br at 3.26 Å", "Ta": "6 Br at 2.57 Å [TaBr₆ octahedron]", "Br": "1 Ta at 2.57 Å, 1 K at 3.25 Å and 1 Tl at 3.26 Å"}, "lowest_mixture_of_other_formulas": [{"formula": "TlTaBr6", "space_group": "C2/c", "share_of_atoms": 0.556, "formation_energy_eV_per_atom": -1.049, "structure_is_from": "Alexandria"}, {"formula": "K2Ta3Br9", "space_group": "C2/m", "share_of_atoms": 0.194, "formation_energy_eV_per_atom": -1.308, "structure_is_by_analogy": true}, {"formula": "KBr", "space_group": "Fm-3m", "share_of_atoms": 0.167, "formation_energy_eV_per_atom": -1.979, "structure_is_from": "the Materials Project"}, {"formula": "TlBr", "space_group": "Pm-3m", "share_of_atoms": 0.083, "formation_energy_eV_per_atom": -0.954, "structure_is_from": "the Materials Project"}], "energy_above_that_mixture_meV_per_atom": 77}, "notes_on_the_results": {"notes": ["Through its 6 Br, Tl shares edges with 3 Ta. Through its 6 Br, Ta shares edges with 3 Tl. That count leaves out K.", "The formation energy is relative to bcc K, hcp Tl, bcc Ta and solid Br₂.", "A distortion to a lower symmetry strains the crystal by up to 0.4% and shifts atoms by up to 0.06 Å, which is averaged out in the structure that is given. Before that averaging, Ta has 6 Br (2 at 2.56, 2 at 2.57 and 2 at 2.59 Å).", "The band gap is indirect, from L to Γ. Both edges of the gap belong to the majority spin. The least direct gap within one spin lies at L.", "Spin–orbit coupling changes the gap by at most a third, and on average narrows the direct gaps by under a third of the least one, so the bands are taken not to be inverted by it."], "on_the_method": {"known_error": "On compounds with a large volume per atom in our tests, it missed measured formation enthalpies by 0.06 eV per atom and volumes by 1.7% on average. Its competing phases and elements may have used any of our builds. Put on one zero, their energies agreed within 0.13 meV per atom in nine of ten, but about one magnetic run in fifty ended in another state."}}, "run_times": {"relaxation_and_ground_state": ["The learned potential PET-MAD, first guess at the structure, which DFT may not use (18 atoms): 13 s on 4 vCPUs (AMD EPYC).", "Our DFT code, r²SCAN+rVV10 single point, 2 runs (18 atoms, spin-polarised): 71 s (24 k-points, light settings) and 1.9 min (18 k-points) on 4 vCPUs (Intel Xeon).", "Our DFT code, r²SCAN+rVV10 single point, 3 runs (18 atoms, spin-polarised, light settings): from 18 s to 41 s (both of those: 48 k-points) on 16 vCPUs (Intel Xeon), summing to 79 s.", "Our DFT code, r²SCAN+rVV10 relaxation, 2 runs (18 atoms, spin-polarised): 98 s (245 k-points, 2 steps) and 3.1 min (75 k-points, 8 steps) on 16 vCPUs (Intel Xeon).", "Our DFT code, r²SCAN+rVV10 single point (18 atoms, 48 k-points, light settings): 21 s on 4 vCPUs (Intel Xeon).", "Our DFT code, r²SCAN+rVV10 single point, 14 runs (spin-polarised): from 10 s (18 atoms, 24 k-points, light settings) to 55 s (36 atoms, 32 k-points, light settings) on 16 vCPUs (Intel Xeon), summing to 5.8 min.", "Our DFT code, r²SCAN+rVV10 relaxation, 3 runs (spin-polarised): from 36 s (18 atoms, 32 k-points, 8 steps) to 58 s (36 atoms, 45 k-points, 2 steps) on 16 vCPUs (Intel Xeon), summing to 2.5 min.", "Our DFT code, r²SCAN+rVV10 single point with band energies, 4 runs (18 atoms, spin-polarised): from 14 s (60 k-points, bands at 9 k-points) to 57 s (60 k-points, bands at 77 k-points) on 16 vCPUs, summing to 1.8 min.", "Our DFT code, r²SCAN+rVV10+SOC single point with band energies, 2 runs (18 atoms, 24 k-points): 81 s (bands at 14 k-points) and 81 s (with a search for the band edges over many further k-points) on 16 vCPUs (Intel Xeon).", "Together these used 5.3 vCPU-hours."]}}